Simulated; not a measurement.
{"formula": "K2RuCl4F2", "space_group": "C2/m", "property": "refractive index and optical absorption", "method": {"name": "r²SCAN by independent particles, moved to HSE06's gap, without excitons, local fields, phonons or spin–orbit coupling", "program": "dft", "known_error": "We have no test on magnets, and in our tests on 54 other crystals with direct gaps over 1.2 eV, it missed the refractive index measured below the gap by 3% on average."}, "notes": ["The onsets share the error of HSE06's gap. In our one test on a magnet of a 4d or 5d metal HSE06's gap was about 2 eV wider than the measured one, and in 44 magnetic insulators of 3d metals it missed by 0.7 eV on average.", "The remaining notes are on the crystal's structure and ground state.", "r²SCAN can choose the wrong magnetic order, or give one to a crystal that really has none."], "caution": "Some of these results are doubtful; see the notes after them.", "values": {"refractive_index_at_long_wavelengths": 1.81, "electronic_permittivity": 3.28, "refractive_index_at_589_nm": 1.88, "refractive_index_at_589_nm_by_polarisation": {"at 50° from a": 1.75, "at 39° from c": 1.93, "along b": 1.94}, "birefringence_at_long_wavelengths": 0.16, "birefringence_at_589_nm": 0.185, "abbe_number": null, "onset_of_direct_absorption_at_1_per_μm_eV": 3.02, "onset_above_band_gap_eV": 0.62, "onset_of_direct_absorption_at_10_per_μm_eV": 3.3, "direct_absorption_at_589_nm_per_μm": 0, "efficiency_of_an_ideal_solar_cell_0.5_μm_thick_by_direct_absorption_percent": 3.7}, "structure": {"cell": {"a": 10.804, "b": 6.932, "c": 5.502, "beta": 101.52}, "sites": [["K", "4i", 0.3314, 0, 0.6863], ["Ru", "2a", 0, 0, 0], ["Cl", "8j", 0.096, 0.2431, 0.8045], ["F", "4i", 0.1417, 0, 0.2664]], "relaxed_in": "r²SCAN", "starting_structure": "a calculated one from the Alexandria database"}, "ground_state": {"method": "r²SCAN", "program": "dft", "energy_above_hull_meV_per_atom": 15, "magnetic_order": "antiferromagnetic"}, "notes_on_the_results": {"notes": ["Every transition is moved up by 1.48 eV, which makes the least direct gap 2.41 eV, as in HSE06. That is also its band gap.", "The transition across r²SCAN's least direct gap is forbidden or nearly so: its Kane energy 2|p|²/m is under 0.01 eV. No transition at that point up to 3.0 eV higher has a mean Kane energy of 1 eV.", "Direct absorption that is under 1 per μm, but can still matter in a thick piece, begins at the least direct gap of 2.41 eV.", "Some polarisation reaches 1 per μm at 2.97 eV, and at 3.26 eV all of them do, a spread of 0.29 eV. The first polarisation lies along a and the last at 50° from c, 49° apart. In between, the strongest absorption falls back to 1.2 per μm, at 3.02 eV.", "Up to 9 eV, the mean ε₂, smoothed by 0.1 eV, has 6 peaks, of which the lowest in energy and the most prominent are 1.5 at 3.4 eV, 1.5 at 4.3 eV, 4.1 at 6.5 eV and 2.8 at 7.1 eV.", "The mean index rises by 0.0590 from 656 to 486 nm, for an Abbe number of 14.9, which doesn't count, since the crystal absorbs at or near those wavelengths.", "Sunlight (AM1.5G) offers 7.4 mA/cm² above the band gap of 2.41 eV, of which a film 500 nm thick on a mirror, with no reflection at its front, absorbs 2.0. With only the radiative loss of a perfect absorber with that gap, a film's efficiency would be 3.7%. That is as uncertain as the absorption near the edge.", "The shift exceeds the gap that it corrects, so the strength of the absorption near the edge is uncertain. Where that absorption is strong, the index is uncertain too, even at long wavelengths. In a magnet one shift for all transitions is crude, and those within an ion's own shell, which colour many such crystals, are missing.", "The remaining notes are on the crystal's structure and ground state.", "Without a U, the gap in r²SCAN of a compound with moments on an open d shell can be several times too narrow.", "The ground state leaves out spin–orbit coupling, which is strong on Ru, and can change or remove the moments, and with them the order and any gap."]}, "run_times": {"this_property": ["HSE06 single point with band energies (18 atoms, 18 k-points, bands at 5 k-points, spin-polarised): 57 s on 16 vCPUs (Intel Xeon).", "r²SCAN single point with independent-particle optics (18 atoms, 108 k-points, 54-point k-mesh for the optics, 162 bands, k·p interpolation between the k-points, spin-polarised): 81 s on 16 vCPUs (Intel Xeon).", "r²SCAN single point with independent-particle optics (18 atoms, 108 k-points, 1 k-point for the optics, 37 empty bands, spin-polarised): 44 s on 16 vCPUs (Intel Xeon).", "Together these used 49 vCPU-minutes."]}}